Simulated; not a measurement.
{"formula": "Rb6Cl5", "space_group": "C2/m", "property": "effective masses", "method": {"name": "r²SCAN+rVV10 without spin–orbit coupling or phonons, as the bare bands' conductivity masses, averaged over each edge's carriers at 300 K", "program": "The DFT code and BoltzTraP2 26.3.1", "known_error": "We have no test on magnets, whose masses depend strongly on the functional."}, "notes": ["A carrier's mass is the harmonic mean over directions.", "The distance to the next band is the least at one k-point, among the states within 0.1 eV of the edge.", "The moments are held in their order, which a real crystal may have lost at 300 K. Another order, even of nearly the same energy, can halve or double a heavy mass.", "The remaining notes are on the crystal's structure and ground state.", "r²SCAN+rVV10 can choose the wrong magnetic order, or give one to a crystal that really has none."], "structure": {"cell": {"a": 8.063, "b": 13.963, "c": 8.063, "beta": 109.5}, "sites": [["Rb", "4i", 0.2481, 0, 0.7521], ["Rb", "8j", 0.2486, 0.1678, 0.2492], ["Cl", "2a", 0, 0, 0], ["Cl", "4g", 0, 0.3329, 0], ["Cl", "4h", 0, 0.1665, 0.5]], "relaxed_in": "r²SCAN+rVV10", "starting_structure": "a calculated one from the Alexandria database"}, "values": {"electron_mass_mₑ": 1.5, "electron_masses_by_direction_mₑ": {"at 3° from a": 1.1, "at 3° from the normal to the ab plane": 1.9, "along b": 2.0}, "electron_density_of_states_mass_mₑ": 2.0, "effective_density_of_conduction_states_at_300_K_per_cm3": 7.2e+19, "distance_to_the_next_conduction_band_of_its_spin_eV": 0.9, "hole_mass_mₑ": 2.9, "hole_masses_by_direction_mₑ": {"at 6° from the normal to the bc plane": 1.7, "at 6° from c": 3.8, "along b": 4.8}, "hole_density_of_states_mass_mₑ": 2.8, "effective_density_of_valence_states_at_300_K_per_cm3": 1.1e+20, "distance_to_the_next_valence_band_of_its_spin_eV": "over 3"}, "ground_state": {"method": "r²SCAN+rVV10", "program": "dft", "energy_above_hull_meV_per_atom": 35, "magnetic_order": "antiferromagnetic"}, "notes_on_the_results": {"notes": ["Holes: 1.74 mₑ at 6° from the normal to the bc plane, 3.80 at 6° from c and 4.83 along b, with a harmonic mean of 2.87. Their density-of-states mass, with all bands and valleys, is 2.75 mₑ. At the edge's own wavevector, the next band of its spin lies 4.87 eV lower. Among the states within 0.1 eV of the edge, that vertical distance falls to about 4.71 eV.", "The magnetic cell is twice as large as the crystal's primitive cell. That folds the bands, so the next band can be the same one, brought from another wavevector.", "The remaining notes are on the crystal's structure and ground state.", "Each spin is spread over several atoms or lies between them. The spin density's absolute value adds up to 0.93 μB per formula unit, and the moments within atomic spheres, without their signs, to 0.10. The state that counts as parallel spins has a net moment of 1.00 μB per formula unit."]}, "run_times": {"this_property": ["r²SCAN+rVV10 single point with band energies, 5 runs (22 atoms, 48 k-points, spin-polarised): from 21 s (bands at 24 k-points) to 7.8 min (bands at 320 k-points) on 16 vCPUs (Intel Xeon), summing to 17 min.", "BoltzTraP2, band interpolation and Boltzmann transport (22 atoms, 4 bands, 379 irreducible k-points): 4 s on 4 vCPUs (AMD EPYC).", "Together these used 4.5 vCPU-hours."]}}